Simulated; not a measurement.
{"formula": "TlAgZrF6", "space_group": "P312", "property": "Bader charges", "method": {"name": "r²SCAN, with Bader's analysis of the density", "program": "our DFT code", "known_error": "In our tests on over 100 crystals, our DFT code's and VASP's mean charges of an element differed by 0.01 e in the median, and by about 0.3 e at most, in perchlorates, where our DFT code's match a calculation with all the electrons."}, "notes": ["A Bader charge is not an oxidation state: in a salt it's usually smaller, and in an alloy it also counts how the atoms share the space.", "Our own script averages the atoms' charges, and gives any maximum of the density on a bond between two like atoms of a non-metal or metalloid to those atoms.", "The values leave out spin–orbit coupling.", "The remaining notes are on the crystal's structure and ground state.", "r²SCAN puts Cu's and Ag's filled d levels too high, so such a compound's gap is typically 1 to 2 eV too narrow, and can close.", "With spin–orbit coupling a gap in r²SCAN is usually too narrow, so it needn't be nearer the real one than the gap without."], "structure": {"cell": {"a": 6.137, "c": 5.402}, "sites": [["Tl", "1a", 0, 0, 0], ["Ag", "1d", "1/3", "2/3", 0.5], ["Zr", "1f", "2/3", "1/3", 0.5], ["F", "6l", 0.4016, 0.0535, 0.7095]], "relaxed_in": "r²SCAN", "starting_structure": "a calculated one from the Alexandria database"}, "values": {"mean_charges_e": {"Tl": 0.93, "Ag": 0.81, "Zr": 2.87, "F": -0.77}, "mean_basin_volumes_Å3": {"Tl": 32.7, "Ag": 21.7, "Zr": 9.9, "F": 17.4}}, "ground_state": {"method": "r²SCAN", "program": "our DFT code", "energy_above_hull_meV_per_atom": 59, "magnetic_order": "none"}, "notes_on_the_results": {"notes": ["The basins leave out 4% of the cell, where the density is under 0.001 electrons per bohr³.", "The remaining notes are on the crystal's structure and ground state.", "The crystal's relaxation began in space group C2 with 9 atoms in the primitive cell, and ended within 0.03 Å of the higher symmetry of space group P312."]}, "run_times": {"this_property": ["Our DFT code, r²SCAN single point with Bader charges (9 atoms, 216 k-points): 13 s on 4 vCPUs (AMD EPYC)."]}}